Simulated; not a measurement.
{"formula": "NaAlF4", "space_group": "P2_1/c", "property": "orbital make-up of the electronic states", "method": {"name": "r²SCAN, with Löwdin's projections of the states", "program": "our DFT code", "known_error": "In our tests on 61 crystals, our DFT code and VASP agreed within 0.05 eV on a centre and 1 point on a share nine times in ten, but another choice of orbitals often changes a share by 10 to 60% of itself, and typically moves a centre by 0.1 eV, or by 0.3 for an early metal's d and 0.7 for a metal's p."}, "notes": ["Our DFT code projects the states on free atoms' orbitals, made orthogonal by Löwdin's method, and our own script averages over energy, so counts and shares are approximate.", "A shell's centre is the mean energy of the middle 80% of its filled states, over all its element's atoms, and its marks are the means around their 10% and 90% points. Its count includes its share of the bonds, so a formally empty shell has one too.", "What a shell has below the lowest energy that is counted, as in the 2s bands of N, O and F, is left out, so its count can be short.", "Energies are from the valence-band top, and states are counted down to −12 eV. A shell may have gaps between its marks, so its centre is a mean and needn't be a level. Weight in a distant band can pull a mark far out, and the centre too.", "The shares of the highest filled and the lowest empty state are means over any states that are degenerate with them. Those within 0.3 eV can differ, since a flatter band nearby can outweigh that state.", "The remaining notes are on the crystal's structure and ground state.", "The gap of a halide in r²SCAN is typically 25 to 35% too narrow, by our tests."], "caution": "Some of these results are doubtful; see the notes after them.", "values": {"filled_shells": {"Al 3p": {"electrons_per_atom": 0.5, "centre_eV": -3.46, "lower_mark_eV": -4.8, "upper_mark_eV": -1.6}, "F 2p": {"electrons_per_atom": 5.7, "centre_eV": -1.82, "lower_mark_eV": -4.1, "upper_mark_eV": -0.4}}, "shares_within_0.3_eV_of_the_valence_band_top_percent": {"F 2p": 99, "the rest": 1}, "shares_within_0.3_eV_of_the_conduction_band_bottom_percent": {"Al 3p": 1, "F 2p": 1, "the rest": 97}, "shares_of_the_highest_filled_state_percent": {"F 2p": 99}, "shares_of_the_lowest_empty_state_percent": {"the rest": 100}}, "structure": {"cell": {"a": 5.724, "b": 4.741, "c": 5.266, "beta": 106.78}, "sites": [["Na", "2a", 0, 0, 0], ["Al", "2d", 0.5, 0, 0.5], ["F", "4e", 0.2034, 0.1339, 0.4117], ["F", "4e", 0.4043, 0.725, 0.6996]], "relaxed_in": "r²SCAN", "starting_structure": "a calculated one from the Alexandria database"}, "ground_state": {"method": "r²SCAN", "program": "our DFT code", "energy_above_hull_meV_per_atom": 11, "magnetic_order": "none"}, "notes_on_the_results": {"notes": ["The rest of the states lies in shells that aren't named, such as most elements' outer s, or in no orbital, as between the atoms. At the conduction-band bottom it is so large that the named shells are a poor description. Most metals' empty p shells aren't projected on, so their neighbours' counts and shares take in part of that weight.", "The remaining notes are on the crystal's structure and ground state.", "Another structure of this formula, a measured one (COD 1507767) in space group Cmcm, lies 9 meV per atom below the crystal."]}, "run_times": {"this_property": ["Our DFT code, r²SCAN single point with density of states (12 atoms, 150 k-points, 1,320-point k-mesh for the density of states): 14 s on 16 vCPUs (Intel Xeon)."]}}